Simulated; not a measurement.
{"step": "HfCp2N* + H* → HfCpN* + CpH*", "abbreviations": {"CpH": "cyclopentadiene, C5H6", "Cp": "cyclopentadienyl, C5H5"}, "face": "HfN(100)", "about": "Part of a network of reactions for the thermal atomic layer deposition of HfN on itself. The slab was cut from the crystal at rev-vdW-DF2's lattice (a = 4.529 Å), and is 6.9 Å thick, with its lowest 50% of atoms held and Hf and N outermost. In rev-vdW-DF2 it had the lowest surface energy of 6 endings with the film's own formula, of 6 low-index faces that aren't polar, each in its smallest cell. In rev-vdW-DF2's tests of this slab with Cl, CO and an adatom, a finer k-mesh than the energies' moved an energy of adsorption by up to 0.02 eV (1.1%), a wider cell (where the site was the same) by 0.01 eV (0.6%), and more held layers by 0.07 eV (3.0%), where the percentages are of those energies' mean size. Its low work function can bring the program's warning of density in the vacuum, but 7.5 Å more vacuum moved the energies of NH₃, NH₂ and Br by at most 0.001 eV (0.1% of their binding). Vibrations are taken on a rigid slab, so by the reduced mass the stretch of a bond to one of its N, other than H's, can be a quarter or more too low.", "method": "Plane-wave PAW DFT in our DFT code. rev-vdW-DF2 made the structures and vibrations, from starts that learned potentials proposed, and r²SCAN+rVV10, optB88-vdW and RPBE are single points on those structures. optB88-vdW is close kin to rev-vdW-DF2, so their agreement shows little, and RPBE has no dispersion, so it binds large fragments too weakly. A star marks what is adsorbed. Each fragment is alone in its cell on a clean face, where a film that grows is crowded and rough. Energies are electronic, with no zero-point energy unless they say so. The slab is Hf60N60, with its lowest 60 atoms held, in a cell of 1.54 nm² by 27.5 Å, with a dipole correction. Its k-mesh is 2×2 shifted for structures and 3×3 shifted for energies, which are extrapolated from a Gaussian smearing of 0.2 eV. Each energy had a search for lower electronic states. rev-vdW-DF2's also tested for a magnet, and the other methods have spin only where it found one. Wavenumbers are with the slab held still, so by the reduced mass the stretch of a bond to one of its atoms is too low, by up to about half where that atom is much the lighter. Reactants and products are each at their lowest found, and apart, from runs that aren't among those timed here. Atoms count as bonded within 1.22 times the sum of their covalent radii plus 0.1 Å, and hollows of different stacking aren't told apart.", "search": "The learned potential PET-MAD began 32 scans, and refined the lowest. Another learned potential climbed from 32 copies of the lowest tops. A second search began from a low pose of HfCp2N* that DFT had relaxed. DFT tried 1 of the lowest paths, and a lower one may exist. Moves between sites and conformers are taken to be faster than the step. One calculator jumped between all these structures, which is the likely cause of any warning on its trajectory's energy.", "known_errors": ["Against 15 barriers of small molecules on Ru, Rh, Ir and NiAl, derived from measurements (three are those of functionals that match molecular beams, one of them RPBE), the mean absolute error was 0.41 eV (46% of the mean size) in rev-vdW-DF2, 0.50 (55%) in r²SCAN+rVV10, 0.35 (39%) in optB88-vdW and 0.16 (18%) in RPBE. On average rev-vdW-DF2 put the 7 from the gas 0.56 eV (77%) too low, the 5 splittings on the surface 0.29 eV (31%) too low and the 3 recombinations 0.28 eV (22%) too high. In rev-vdW-DF2, 29 differences between them of over 0.2 eV (0.87 on average) were 58% off, and 86% had the right sign. So rev-vdW-DF2 missed our pass mark (0.2 eV and 25%, with differences under 50% off and 85% right in sign). RPBE met it. Trends between faces are barely tested. No measured case had a halogen, a precursor or a large ligand, or was on Mo or a silicide.", "In all 26 whole reactions that were checked against tabulated enthalpies (of metal halides, carbonyls and RuO₄), all four methods put the way from the gaseous precursor to the film too far uphill, by a mean 1.6 to 1.9 eV a molecule (47% to 57% of the mean size). Their spread doesn't show this error, and how it's shared among the steps is unknown.", "A random 162 steps were searched again on PET-MAD alone, about three times as hard and from another seed. In rev-vdW-DF2 its top was over 0.1 eV lower (about 14% of a typical barrier) in 24, and that much higher in 11. Only 10 of the lower ones were converged saddles that lead to the products, and those were at most 0.5 eV lower.", "As a test of the program alone, VASP made r²SCAN+rVV10 single points on the same structures for 1099 steps of smaller fragments without spin. Its barriers differed from our DFT code's by a mean 0.004 eV (0.6% of their mean size), and by at most 0.03."], "outcome": "The top is a saddle that was converged on DFT's forces, with a negative curvature along its mode. DFT relaxations from its two sides gave the structures before and after it. Those could stop at 0.05 eV/Å, so either may be a shelf and no true minimum. It's the highest point of a path of several stages, not all of which DFT followed.", "top_above_the_reactants_eV": {"rev-vdW-DF2": 2.13, "r²SCAN+rVV10": 2.51, "optB88-vdW": 2.17, "RPBE": 1.85, "range": "0.66 eV, 30% of their mean size (0.38 eV without RPBE)"}, "reaction_energy_eV": {"rev-vdW-DF2": 0.69, "r²SCAN+rVV10": 0.71, "optB88-vdW": 0.64, "RPBE": 0.46, "range": "0.25 eV, 40% of their mean size (0.07 eV without RPBE)", "signs": "agree"}, "rates": {"about": "By transition-state theory, at kT/h over the highest in free energy of the top and the two sides, with no tunnelling, diffusion or count of equivalent paths. Where two fragments meet, a constant is per site, and is to be multiplied by both coverages. The adsorbate's atoms vibrate harmonically on a rigid slab, with imaginary modes and those under 50 cm⁻¹ raised to that, which understates the entropy of what is loosely bound.", "°C": [200, 300, 400], "forward": {"rev-vdW-DF2_zero_point_change_to_the_top_eV": 0.15, "rev-vdW-DF2_prefactor_over_the_top_at_300_°C_per_s": "2.8e+13", "log10_rate_constant_per_s": {"rev-vdW-DF2": [-10.8, -6.6, -3.6], "r²SCAN+rVV10": [-14.8, -9.9, -6.4], "optB88-vdW": [-11.2, -6.9, -3.9], "RPBE": [-7.8, -4.1, -1.5], "range": [7.0, 5.8, 4.9], "range_without_RPBE": [4.0, 3.3, 2.8]}}, "backward": {"rev-vdW-DF2_zero_point_change_to_the_top_eV": -0.02, "rev-vdW-DF2_prefactor_over_the_top_at_300_°C_per_s": "2.8e+13", "log10_rate_constant_per_s": {"rev-vdW-DF2": [-1.8, 0.9, 2.8], "r²SCAN+rVV10": [-5.6, -2.2, 0.1], "optB88-vdW": [-2.7, 0.2, 2.2], "RPBE": [-1.2, 1.4, 3.2], "range": [4.4, 3.6, 3.1], "range_without_RPBE": [3.8, 3.1, 2.7]}}}, "in_rev-vdW-DF2": {"apart": {"HfCp2N*": "Hf to 4 Hf and 1 N; C to 1 Hf (×3); N to 1 Hf", "H*": "H to 1 Hf", "HfCpN*": "Hf to 4 Hf and 1 N; C to 1 Hf; N to 1 Hf", "CpH*": "C to 1 Hf (×4); H to 1 Hf"}, "along_the_path": {"before": {"eV_against_the_top_on_the_structures_mesh": -1.57, "parting_Hf1–C10_Å": 2.64, "forming_C8–H23_Å": 1.13, "bonded": "Hf to 4 Hf and 1 N; C to 1 Hf (×4); C to 2 Hf (×2); N to 1 Hf; H to 1 Hf"}, "top": {"eV_against_the_top_on_the_structures_mesh": 0.0, "parting_Hf1–C10_Å": 3.13, "forming_C8–H23_Å": 1.11, "bonded": "Hf to 4 Hf and 1 N; C to 1 Hf (×2); N to 1 Hf; H to 1 Hf"}, "after": {"eV_against_the_top_on_the_structures_mesh": -1.63, "parting_Hf1–C10_Å": 5.58, "forming_C8–H23_Å": 1.13, "bonded": "Hf to 4 Hf and 1 N; C to 1 Hf (×5); N to 1 Hf; H to 1 Hf"}}, "at_the_top": {"bonds_to_the_slab_Å": {"Hf1–N(s)": [2.21], "Hf1–Hf(s)": [3.01, 3.14, 3.33, 3.35], "C6–Hf(s)": [2.54], "C18–Hf(s)": [2.83], "N22–Hf(s)": [1.97], "H23–Hf(s)": [2.22]}, "own_bonds_Å": {"C2–C4": 1.4, "C4–C6": 1.43, "C6–C8": 1.53, "C2–C10": 1.4, "C8–C10": 1.51, "Hf1–C12": 2.56, "Hf1–C14": 2.52, "C12–C14": 1.43, "Hf1–C16": 2.57, "C14–C16": 1.42, "Hf1–C18": 2.66, "C16–C18": 1.43, "Hf1–C20": 2.66, "C12–C20": 1.41, "C18–C20": 1.43, "Hf1–N22": 1.91}, "bader_charge_e": -1.02, "bader_charges_e": {"Hf1": 1.56, "C2": -0.01, "C4": -0.03, "C6": -0.28, "C8": 0.04, "C10": -0.14, "C12": -0.15, "C14": -0.16, "C16": -0.16, "C18": -0.26, "C20": -0.12, "N22": -1.42}, "work_function_eV": {"clean": 2.87, "with_it": 3.16}, "d_band_centre_of_the_bonded_atoms_when_clean_eV": 1.44, "largest_move_of_a_slab_atom_Å": 0.32, "wavenumbers_cm-1": "115i 55 64 69 73 85 91 105 124 143 165 184 209 222 251 262 308 522 586 589 594 599 667 725 738 752 757 759 770 794 815 818 825 855 865 870 904 973 985 992 1031 1037 1049 1052 1071 1097 1107 1188 1231 1234 1309 1328 1337 1349 1388 1406 1416 1424 2770 2852 2899 3002 3086 3116 3121 3128 3132 3138 3145", "structure_Å": "Hf1 0.00 0.00 2.19; C2 0.26 2.91 3.99; H3 0.84 2.29 4.66; C4 0.74 4.08 3.39; H5 1.73 4.51 3.58; C6 -0.20 4.64 2.47; H7 -0.28 5.74 2.43; C8 -1.49 3.86 2.77; H9 -2.15 4.47 3.42; C10 -1.04 2.64 3.53; H11 -1.75 1.98 4.01; C12 -1.03 -0.75 4.42; H13 -1.28 0.02 5.14; C14 0.25 -1.38 4.28; H15 1.14 -1.15 4.86; C16 0.16 -2.34 3.24; H17 0.94 -3.01 2.92; C18 -1.18 -2.31 2.74; H19 -1.64 -3.09 2.12; C20 -1.91 -1.33 3.48; H21 -2.96 -1.08 3.34; N22 1.48 1.20 2.04; H23 -2.14 3.54 1.92; Hf(s) -1.93 1.06 -0.05; Hf(s) 1.31 1.81 0.17; Hf(s) -1.12 -2.16 -0.09; Hf(s) 2.06 -1.34 -0.08; N(s) 0.03 -0.17 -0.01; Hf(s) 0.44 4.88 0.02; Hf(s) -2.66 4.14 -0.15"}}, "notes": ["Whatever has over nine atoms other than H is in a wider cell than the rest. Each energy is taken against its own cell's clean slab."], "doubts": ["Some of these results are doubtful; see the notes after them."], "notes_on_the_results": {"doubts": ["HfCp2N* has a ring that lies on the slab, and holds its Hf by only one carbon, so it's well on the way to splitting."]}, "run_times": ["a search for a fragment's poses with the learned potential PET-MAD (142 atoms): 1,350 s on 16 vCPUs (AMD EPYC).", "a search for a step's saddles with the learned potential PET-MAD, 2 runs (143 atoms): 3,642 to 6,642 s each on 16 vCPUs (AMD EPYC, Intel Xeon).", "rev-vdW-DF2 search for a saddle and its ends in our DFT code, with the learned potential PET-MAD choosing the steps, 2 runs (143 atoms): 15,325 to 33,102 s each on 16 vCPUs (Intel Xeon).", "rev-vdW-DF2 relaxation of a slab in our DFT code (120 atoms): 125 s on 16 vCPUs (AMD EPYC).", "a run of our DFT code that needed more memory, 2 runs (120 to 143 atoms): 241 to 345 s each on 16 vCPUs (AMD EPYC).", "rev-vdW-DF2 single point on a slab in our DFT code, with a search for lower electronic states, 2 runs (120 to 143 atoms): 570 to 1,102 s each on 32 vCPUs (AMD EPYC, Intel Xeon).", "r²SCAN+rVV10 single point on a slab in our DFT code, with a search for lower electronic states, 2 runs (120 to 143 atoms): 782 to 994 s each on 16 vCPUs (AMD EPYC, Intel Xeon).", "optB88-vdW single point on a slab in our DFT code, with a search for lower electronic states, 2 runs (120 to 143 atoms): 323 to 342 s each on 16 vCPUs (Intel Xeon).", "RPBE single point on a slab in our DFT code, with a search for lower electronic states, 2 runs (120 to 143 atoms): 226 to 478 s each on 16 vCPUs (Intel Xeon).", "rev-vdW-DF2 single point on a slab in our DFT code, with a search for lower electronic states (120 atoms): 122 s on 16 vCPUs (AMD EPYC).", "searches for saddles and their ends with a learned potential, and not DFT (143 atoms): 25 s on one shared H100.", "rev-vdW-DF2 relaxation of a held top in our DFT code, with the learned potential PET-MAD choosing the steps (143 atoms): 220 s on 16 vCPUs (AMD EPYC).", "rev-vdW-DF2 force constants of an adsorbate by finite differences in our DFT code, 4 runs (143 atoms): 1,523 to 4,396 s each on 16 vCPUs (AMD EPYC, Intel Xeon)."]}